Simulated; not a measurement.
{"material": "amorphous Ti₀.₉Zn₀.₁O₁.₉ on GaN", "family": "amorphous insulators on GaN and silicon carbide", "design": {"channel": "GaN", "host": "Ti", "guest": "Zn", "share": 0.1, "nitrogen": 0}, "what": "one periodic stack of amorphous Ti₀.₉Zn₀.₁O₁.₉ and GaN(0001), with two interfaces", "formula": "Ga120Ti35Zn4H18N120O83", "method": "Quenched from the melt with the learned potential PET-MAD, and partly relaxed in r²SCAN with the channel's inner planes held. The barriers use this stack's line-up, HSE06 edges for the channel, and dielectric-dependent PBE0 edges for the vibrating glass. The channel is two mirrored halves, whose backs are capped with hydrogen and face each other across a gap.", "check_against_measurements": {"summary": "Barriers for holes were compared with 18 photoemission values from three groups, mostly of simple oxides on GaN. A change of insulator within one group's values was 0.63 eV off, against 1.03 eV for predicting no change, but among the metal oxides alone it was hardly better than predicting no change. Barriers for electrons failed the same check (1.6 eV off, no better than no change), and oxynitrides, the interface's own dipole and the other properties are unchecked.", "properties": {"barrier for holes": {"bar": "missed, with an error in a change of 0.63 eV, where 0.5 was allowed and predicting no change gives 1.03", "least_change_taken_as_resolved": "0.65 eV"}}, "failed": {"barrier for electrons": "an error in a change of 1.63 eV, against a bar of 0.50 and 1.60 for predicting no change"}}, "known_limit": "Against 12 measured cases on GaN and SiC, ten of this method's conduction edges were within about 0.8 eV, as often high as low. MgO's was about 3 eV too low, and that of an oxide of Al and Ti 1.5 eV too high. So a change in the barrier for electrons between insulators was no better than predicting none.", "caveats": ["By our own rule, a cell is partly crystallised if its cations' strongest Bragg peak is over half a perfect crystal's. Glassy ones have 0.15 to 0.4 of it, and some lie between.", "The hybrid's gaps of these glasses can miss those of real films by about 2 eV either way. Silica's is 9.9 eV against a measured 8.9 (Afanas'ev and Stesmans, 2000), and MgO's barriers on GaN are 2.3 eV for holes and 0.1 for electrons, against a measured 1.2 and 2.8 (Supardan and colleagues, 2019)."], "against_photoemission": "This very pair wasn't compared. In the check's TiO₂ on GaN, the insulator's conduction edge over the channel's valence edge is 0.53 eV above one group's measured value, and the barrier for holes is 0.34 eV above one group's measured value. This design may miss by another amount.", "quench_ps": 13.8, "partly_crystallised": false, "strongest_bragg_peak_of_the_cations": 0.192, "barriers_ev": {"electrons": 0.748, "holes": 0.712}, "r2scan_gap_at_one_k_point_ev": 2.194, "largest_force_left_ev_angstrom": 0.603, "structure_from_learned_potential": {"lattice_angstrom": [[9.567, 5.524, 0.0], [-9.567, 5.524, 0.0], [0.0, 0.0, 46.522]], "sites_fractional": [["Ga", 0.001, 0.5063, 0.6045], ["Ga", 0.1685, 0.8367, 0.6002], ["Ga", 0.9985, 0.0034, 0.6014], ["Ga", 0.1711, 0.3436, 0.6071], ["Ga", 0.3318, 0.6713, 0.6022], ["Ga", 0.3411, 0.1722, 0.6034], ["Ga", 0.5014, 0.5021, 0.6023], ["Ga", 0.6653, 0.8336, 0.6036], ["Ga", 0.5006, 0.0011, 0.6025], ["Ga", 0.6716, 0.3327, 0.6033], ["Ga", 0.835, 0.6686, 0.6041], ["Ga", 0.8323, 0.1645, 0.6041], ["N", 0.1651, 0.6679, 0.5881], ["N", 0.3359, 0.0043, 0.5885], ["N", 0.1711, 0.1745, 0.5917], ["N", 0.3338, 0.5042, 0.5896], ["N", 0.5008, 0.8351, 0.5887], ["N", 0.5067, 0.3369, 0.5889], ["N", 0.6688, 0.6691, 0.5898], ["N", 0.8312, 0.0001, 0.5885], ["N", 0.6683, 0.1664, 0.5891], ["N", 0.8345, 0.5021, 0.5893], ["N", 0.9994, 0.8358, 0.5888], ["N", 0.0004, 0.3358, 0.5919], ["Ga", 0.1661, 0.6661, 0.5468], ["Ga", 0.3343, 0.001, 0.5469], ["Ga", 0.168, 0.1688, 0.5483], ["Ga", 0.3328, 0.5002, 0.5477], ["Ga", 0.5003, 0.8336, 0.5472], ["Ga", 0.5015, 0.3338, 0.5473], ["Ga", 0.6673, 0.6672, 0.5477], ["Ga", 0.8323, 0.9999, 0.5471], ["Ga", 0.6671, 0.1668, 0.5474], ["Ga", 0.8337, 0.5003, 0.5477], ["Ga", 0.9992, 0.833, 0.5471], ["Ga", 0.0003, 0.3338, 0.5487], ["N", 0.0, 0.5, 0.5335], ["N", 0.1667, 0.8333, 0.5335], ["N", 0.0, 0.0, 0.5335], ["N", 0.1667, 0.3333, 0.5335], ["N", 0.3333, 0.6667, 0.5335], ["N", 0.3333, 0.1667, 0.5335], ["N", 0.5, 0.5, 0.5335], ["N", 0.6667, 0.8333, 0.5335], ["N", 0.5, 0.0, 0.5335], ["N", 0.6667, 0.3333, 0.5335], ["N", 0.8333, 0.6667, 0.5335], ["N", 0.8333, 0.1667, 0.5335], ["Ga", 0.0, 0.5, 0.4914], ["Ga", 0.1667, 0.8333, 0.4914], ["Ga", 0.0, 0.0, 0.4914], ["Ga", 0.1667, 0.3333, 0.4914], ["Ga", 0.3333, 0.6667, 0.4914], ["Ga", 0.3333, 0.1667, 0.4914], ["Ga", 0.5, 0.5, 0.4914], ["Ga", 0.6667, 0.8333, 0.4914], ["Ga", 0.5, 0.0, 0.4914], ["Ga", 0.6667, 0.3333, 0.4914], ["Ga", 0.8333, 0.6667, 0.4914], ["Ga", 0.8333, 0.1667, 0.4914], ["N", 0.1667, 0.6667, 0.4777], ["N", 0.3333, 1.0, 0.4777], ["N", 0.1667, 0.1667, 0.4777], ["N", 0.3333, 0.5, 0.4777], ["N", 0.5, 0.8333, 0.4777], ["N", 0.5, 0.3333, 0.4777], ["N", 0.6667, 0.6667, 0.4777], ["N", 0.8333, 1.0, 0.4777], ["N", 0.6667, 0.1667, 0.4777], ["N", 0.8333, 0.5, 0.4777], ["N", 0.0, 0.8333, 0.4777], ["N", 1.0, 0.3333, 0.4777], ["Ga", 0.1667, 0.6667, 0.4356], ["Ga", 0.3333, 1.0, 0.4356], ["Ga", 0.1667, 0.1667, 0.4356], ["Ga", 0.3333, 0.5, 0.4356], ["Ga", 0.5, 0.8333, 0.4356], ["Ga", 0.5, 0.3333, 0.4356], ["Ga", 0.6667, 0.6667, 0.4356], ["Ga", 0.8333, 1.0, 0.4356], ["Ga", 0.6667, 0.1667, 0.4356], ["Ga", 0.8333, 0.5, 0.4356], ["Ga", 0.0, 0.8333, 0.4356], ["Ga", 1.0, 0.3333, 0.4356], ["N", 0.0, 0.5, 0.4219], ["N", 0.1667, 0.8333, 0.4219], ["N", 0.0, 0.0, 0.4219], ["N", 0.1667, 0.3333, 0.4219], ["N", 0.3333, 0.6667, 0.4219], ["N", 0.3333, 0.1667, 0.4219], ["N", 0.5, 0.5, 0.4219], ["N", 0.6667, 0.8333, 0.4219], ["N", 0.5, 0.0, 0.4219], ["N", 0.6667, 0.3333, 0.4219], ["N", 0.8333, 0.6667, 0.4219], ["N", 0.8333, 0.1667, 0.4219], ["Ga", 0.0, 0.5, 0.3798], ["Ga", 0.1667, 0.8333, 0.3798], ["Ga", 0.0, 0.0, 0.3798], ["Ga", 0.1667, 0.3333, 0.3798], ["Ga", 0.3333, 0.6667, 0.3798], ["Ga", 0.3333, 0.1667, 0.3798], ["Ga", 0.5, 0.5, 0.3798], ["Ga", 0.6667, 0.8333, 0.3798], ["Ga", 0.5, 0.0, 0.3798], ["Ga", 0.6667, 0.3333, 0.3798], ["Ga", 0.8333, 0.6667, 0.3798], ["Ga", 0.8333, 0.1667, 0.3798], ["N", 0.1667, 0.6667, 0.366], ["N", 0.3333, 1.0, 0.366], ["N", 0.1667, 0.1667, 0.366], ["N", 0.3333, 0.5, 0.366], ["N", 0.5, 0.8333, 0.366], ["N", 0.5, 0.3333, 0.366], ["N", 0.6667, 0.6667, 0.366], ["N", 0.8333, 1.0, 0.366], ["N", 0.6667, 0.1667, 0.366], ["N", 0.8333, 0.5, 0.366], ["N", 0.0, 0.8333, 0.366], ["N", 1.0, 0.3333, 0.366], ["H", 0.3333, 1.0, 0.3441], ["H", 0.1667, 0.1667, 0.3441], ["H", 0.3333, 0.5, 0.3441], ["H", 0.5, 0.8333, 0.3441], ["H", 0.6667, 0.6667, 0.3441], ["H", 0.6667, 0.1667, 0.3441], ["H", 0.8333, 0.5, 0.3441], ["H", 0.0, 0.8333, 0.3441], ["H", 1.0, 0.3333, 0.3441], ["Ga", 0.0042, 0.4966, 0.9997], ["Ga", 0.1601, 0.8276, 0.0005], ["Ga", 0.9967, 0.9991, 0.0005], ["Ga", 0.169, 0.3327, 0.0013], ["Ga", 0.3328, 0.6654, 0.9992], ["Ga", 0.3317, 0.1651, 0.0005], ["Ga", 0.5022, 0.4933, 0.9985], ["Ga", 0.6662, 0.8313, 0.9994], ["Ga", 0.4936, 0.9949, 0.0004], ["Ga", 0.6691, 0.3311, 0.0035], ["Ga", 0.8303, 0.6596, 0.9995], ["Ga", 0.8306, 0.1638, 0.0018], ["N", 0.1666, 0.6654, 0.0143], ["N", 0.328, 0.9962, 0.0135], ["N", 0.1639, 0.1637, 0.0143], ["N", 0.3386, 0.5009, 0.0135], ["N", 0.5003, 0.8319, 0.0131], ["N", 0.4996, 0.3288, 0.0146], ["N", 0.6645, 0.6629, 0.0124], ["N", 0.8308, 0.9972, 0.0144], ["N", 0.6622, 0.1596, 0.0147], ["N", 0.8383, 0.4985, 0.0146], ["N", 0.9937, 0.8301, 0.0133], ["N", 0.9995, 0.3288, 0.0138], ["Ga", 0.1669, 0.6665, 0.0558], ["Ga", 0.3326, 0.9996, 0.0557], ["Ga", 0.1662, 0.1662, 0.0561], ["Ga", 0.3349, 0.5009, 0.0555], ["Ga", 0.5001, 0.8329, 0.0554], ["Ga", 0.4994, 0.3331, 0.0562], ["Ga", 0.6662, 0.6659, 0.0552], ["Ga", 0.8331, 0.9994, 0.0561], ["Ga", 0.6659, 0.1652, 0.0564], ["Ga", 0.8351, 0.5007, 0.0561], ["Ga", 0.9991, 0.8328, 0.0556], ["Ga", 0.0002, 0.3332, 0.056], ["N", 0.0, 0.5, 0.0696], ["N", 0.1667, 0.8333, 0.0696], ["N", 0.0, 0.0, 0.0696], ["N", 0.1667, 0.3333, 0.0696], ["N", 0.3333, 0.6667, 0.0696], ["N", 0.3333, 0.1667, 0.0696], ["N", 0.5, 0.5, 0.0696], ["N", 0.6667, 0.8333, 0.0696], ["N", 0.5, 0.0, 0.0696], ["N", 0.6667, 0.3333, 0.0696], ["N", 0.8333, 0.6667, 0.0696], ["N", 0.8333, 0.1667, 0.0696], ["Ga", 0.0, 0.5, 0.1117], ["Ga", 0.1667, 0.8333, 0.1117], ["Ga", 0.0, 0.0, 0.1117], ["Ga", 0.1667, 0.3333, 0.1117], ["Ga", 0.3333, 0.6667, 0.1117], ["Ga", 0.3333, 0.1667, 0.1117], ["Ga", 0.5, 0.5, 0.1117], ["Ga", 0.6667, 0.8333, 0.1117], ["Ga", 0.5, 0.0, 0.1117], ["Ga", 0.6667, 0.3333, 0.1117], ["Ga", 0.8333, 0.6667, 0.1117], ["Ga", 0.8333, 0.1667, 0.1117], ["N", 0.1667, 0.6667, 0.1254], ["N", 0.3333, 1.0, 0.1254], ["N", 0.1667, 0.1667, 0.1254], ["N", 0.3333, 0.5, 0.1254], ["N", 0.5, 0.8333, 0.1254], ["N", 0.5, 0.3333, 0.1254], ["N", 0.6667, 0.6667, 0.1254], ["N", 0.8333, 1.0, 0.1254], ["N", 0.6667, 0.1667, 0.1254], ["N", 0.8333, 0.5, 0.1254], ["N", 0.0, 0.8333, 0.1254], ["N", 1.0, 0.3333, 0.1254], ["Ga", 0.1667, 0.6667, 0.1675], ["Ga", 0.3333, 1.0, 0.1675], ["Ga", 0.1667, 0.1667, 0.1675], ["Ga", 0.3333, 0.5, 0.1675], ["Ga", 0.5, 0.8333, 0.1675], ["Ga", 0.5, 0.3333, 0.1675], ["Ga", 0.6667, 0.6667, 0.1675], ["Ga", 0.8333, 1.0, 0.1675], ["Ga", 0.6667, 0.1667, 0.1675], ["Ga", 0.8333, 0.5, 0.1675], ["Ga", 0.0, 0.8333, 0.1675], ["Ga", 1.0, 0.3333, 0.1675], ["N", 0.0, 0.5, 0.1812], ["N", 0.1667, 0.8333, 0.1812], ["N", 0.0, 0.0, 0.1812], ["N", 0.1667, 0.3333, 0.1812], ["N", 0.3333, 0.6667, 0.1812], ["N", 0.3333, 0.1667, 0.1812], ["N", 0.5, 0.5, 0.1812], ["N", 0.6667, 0.8333, 0.1812], ["N", 0.5, 0.0, 0.1812], ["N", 0.6667, 0.3333, 0.1812], ["N", 0.8333, 0.6667, 0.1812], ["N", 0.8333, 0.1667, 0.1812], ["Ga", 0.0, 0.5, 0.2233], ["Ga", 0.1667, 0.8333, 0.2233], ["Ga", 0.0, 0.0, 0.2233], ["Ga", 0.1667, 0.3333, 0.2233], ["Ga", 0.3333, 0.6667, 0.2233], ["Ga", 0.3333, 0.1667, 0.2233], ["Ga", 0.5, 0.5, 0.2233], ["Ga", 0.6667, 0.8333, 0.2233], ["Ga", 0.5, 0.0, 0.2233], ["Ga", 0.6667, 0.3333, 0.2233], ["Ga", 0.8333, 0.6667, 0.2233], ["Ga", 0.8333, 0.1667, 0.2233], ["N", 0.1667, 0.6667, 0.2371], ["N", 0.3333, 1.0, 0.2371], ["N", 0.1667, 0.1667, 0.2371], ["N", 0.3333, 0.5, 0.2371], ["N", 0.5, 0.8333, 0.2371], ["N", 0.5, 0.3333, 0.2371], ["N", 0.6667, 0.6667, 0.2371], ["N", 0.8333, 1.0, 0.2371], ["N", 0.6667, 0.1667, 0.2371], ["N", 0.8333, 0.5, 0.2371], ["N", 0.0, 0.8333, 0.2371], ["N", 1.0, 0.3333, 0.2371], ["H", 0.3333, 1.0, 0.259], ["H", 0.1667, 0.1667, 0.259], ["H", 0.3333, 0.5, 0.259], ["H", 0.5, 0.8333, 0.259], ["H", 0.6667, 0.6667, 0.259], ["H", 0.6667, 0.1667, 0.259], ["H", 0.8333, 0.5, 0.259], ["H", 0.0, 0.8333, 0.259], ["H", 1.0, 0.3333, 0.259], ["O", 0.1048, 0.4019, 0.7835], ["O", 0.2072, 0.3619, 0.9622], ["O", 0.0703, 0.7732, 0.6905], ["Ti", 0.3721, 0.0278, 0.6683], ["Ti", 0.2528, 0.4569, 0.6806], ["Ti", 0.1932, 0.5307, 0.9353], ["O", 0.8065, 0.6263, 0.7959], ["O", 0.5427, 0.7983, 0.8313], ["Ti", 0.969, 0.4328, 0.7153], ["O", 0.939, 0.1014, 0.6935], ["O", 0.0429, 0.6214, 0.8018], ["O", 0.9783, 0.597, 0.8523], ["Ti", 0.4888, 0.8133, 0.6655], ["Ti", 0.4117, 0.6168, 0.833], ["O", 0.3399, 0.5699, 0.7466], ["O", 0.945, 0.1545, 0.7534], ["O", 0.4748, 0.4712, 0.6407], ["Ti", 0.8577, 0.7933, 0.7791], ["O", 0.8722, 0.3493, 0.7485], ["O", 0.3268, 0.6807, 0.9603], ["O", 0.4583, 0.5447, 0.8634], ["O", 0.2424, 0.9624, 0.9117], ["O", 0.8117, 0.1242, 0.6433], ["O", 0.8437, 0.3469, 0.8111], ["Ti", 0.8331, 0.5638, 0.8779], ["O", 0.8224, 0.2764, 0.6916], ["O", 0.247, 0.2309, 0.9084], ["Ti", 0.8279, 0.0059, 0.9423], ["Ti", 0.6875, 0.1616, 0.6699], ["Ti", 0.9769, 0.8287, 0.7211], ["O", 0.1831, 0.3874, 0.6461], ["O", 0.1748, 0.8591, 0.6399], ["O", 0.899, 0.863, 0.6885], ["Zn", 0.1556, 0.0057, 0.9431], ["O", 0.1825, 0.6621, 0.9158], ["O", 0.8058, 0.1428, 0.9613], ["Ti", 0.6287, 0.1588, 0.8814], ["Ti", 0.4645, 0.3513, 0.6668], ["Ti", 0.0335, 0.0916, 0.8275], ["O", 0.2845, 0.8171, 0.8022], ["O", 0.307, 0.1748, 0.9614], ["O", 0.0882, 0.3539, 0.9104], ["Ti", 0.0846, 0.2158, 0.8919], ["O", 0.1069, 0.3553, 0.7103], ["Ti", 0.8041, 0.5034, 0.6648], ["O", 0.5847, 0.0046, 0.7906], ["O", 0.8794, 0.1334, 0.8093], ["O", 0.817, 0.7621, 0.7412], ["O", 0.8137, 0.6141, 0.9607], ["O", 0.6622, 0.7886, 0.8957], ["O", 0.5035, 0.0044, 0.6424], ["O", 0.9243, 0.0384, 0.9051], ["O", 0.0157, 0.5576, 0.6432], ["Ti", 0.8542, 0.5228, 0.8184], ["Zn", 0.3181, 0.6959, 0.7206], ["O", 0.1835, 0.2031, 0.8062], ["O", 0.3319, 0.8413, 0.7487], ["Ti", 0.6386, 0.1509, 0.9426], ["O", 0.0795, 0.0147, 0.7351], ["O", 0.7231, 0.4946, 0.8467], ["O", 0.0447, 0.7939, 0.7587], ["O", 0.6982, 0.8556, 0.9596], ["Zn", 0.3048, 0.841, 0.9387], ["Ti", 0.8549, 0.2398, 0.8423], ["O", 0.8929, 0.5289, 0.6997], ["Ti", 0.0541, 0.9013, 0.6634], ["Zn", 0.0084, 0.642, 0.9408], ["Ti", 0.6955, 0.4608, 0.9379], ["Ti", 0.057, 0.1767, 0.7245], ["O", 0.7942, 0.317, 0.8709], ["O", 0.6925, 0.3226, 0.9644], ["O", 0.2503, 0.6154, 0.8439], ["O", 0.3217, 0.7082, 0.6407], ["O", 0.9673, 0.9832, 0.6406], ["O", 0.4238, 0.6562, 0.6869], ["Ti", 0.6864, 0.946, 0.8132], ["Ti", 0.2617, 0.0213, 0.8752], ["O", 0.3945, 0.5164, 0.8018], ["O", 0.4813, 0.0057, 0.9597], ["O", 0.346, 0.8556, 0.6843], ["O", 0.2326, 0.2614, 0.7519], ["O", 0.8426, 0.66, 0.6436], ["O", 0.0145, 0.96, 0.7965], ["Ti", 0.4081, 0.9567, 0.779], ["O", 0.8389, 0.933, 0.8433], ["O", 0.6432, 0.8249, 0.6433], ["O", 0.2065, 0.037, 0.6796], ["O", 0.7333, 0.8488, 0.7892], ["O", 0.0175, 0.235, 0.8552], ["O", 0.6921, 0.0806, 0.8497], ["O", 0.3368, 0.3557, 0.6909], ["O", 0.9863, 0.0127, 0.9598], ["Ti", 0.927, 0.2804, 0.7777], ["O", 0.3295, 0.0727, 0.7779], ["O", 0.6541, 0.9772, 0.6846], ["O", 0.5149, 0.4476, 0.9592], ["O", 0.6387, 0.4545, 0.6814], ["O", 0.0409, 0.4992, 0.9609], ["Ti", 0.3321, 0.3398, 0.9412], ["O", 0.6314, 0.5151, 0.905], ["Ti", 0.8213, 0.9846, 0.6678], ["Ti", 0.2791, 0.436, 0.7705], ["Ti", 0.1594, 0.6973, 0.6651], ["O", 0.8561, 0.5116, 0.9154], ["O", 0.1385, 0.8255, 0.9608], ["Ti", 0.1804, 0.096, 0.7735], ["O", 0.3918, 0.1857, 0.6418], ["O", 0.8867, 0.7487, 0.8831], ["O", 0.5183, 0.1525, 0.6878], ["O", 0.1625, 0.5737, 0.6904], ["O", 0.1206, 0.0691, 0.8613], ["O", 0.2085, 0.8638, 0.8554], ["O", 0.3721, 0.5209, 0.9212], ["Ti", 0.8342, 0.8784, 0.8792], ["Ti", 0.1437, 0.7129, 0.7675], ["O", 0.0963, 0.5854, 0.7412], ["Ti", 0.1649, 0.7092, 0.8343], ["Ti", 0.5286, 0.5992, 0.8982], ["O", 0.7182, 0.3296, 0.6423], ["O", 0.453, 0.1121, 0.869], ["O", 0.6712, 0.0665, 0.9118], ["O", 0.6049, 0.2525, 0.9159]]}, "structure_after_r2scan": {"lattice_angstrom": [[9.567, 5.524, 0.0], [-9.567, 5.524, 0.0], [0.0, 0.0, 46.522]], "sites_fractional": [["Ga", 0.003, 0.5099, 0.6045], ["Ga", 0.1685, 0.8401, 0.6011], ["Ga", 0.9977, 0.0006, 0.6023], ["Ga", 0.1668, 0.3407, 0.6062], ["Ga", 0.3338, 0.6735, 0.6028], ["Ga", 0.3406, 0.1747, 0.6034], ["Ga", 0.5001, 0.5037, 0.602], ["Ga", 0.6654, 0.835, 0.6035], ["Ga", 0.5024, 0.0056, 0.6019], ["Ga", 0.6714, 0.3356, 0.6023], ["Ga", 0.832, 0.6644, 0.6046], ["Ga", 0.8339, 0.1691, 0.6023], ["N", 0.1683, 0.6727, 0.5886], ["N", 0.3361, 0.007, 0.5887], ["N", 0.1688, 0.1725, 0.5915], ["N", 0.3315, 0.5043, 0.5898], ["N", 0.5017, 0.8378, 0.589], ["N", 0.5056, 0.339, 0.5888], ["N", 0.6686, 0.6704, 0.5899], ["N", 0.8325, 0.0017, 0.5888], ["N", 0.6693, 0.1694, 0.5883], ["N", 0.8361, 0.5028, 0.5889], ["N", 0.9973, 0.8331, 0.5894], ["N", 0.001, 0.3395, 0.5909], ["Ga", 0.1666, 0.6669, 0.5472], ["Ga", 0.334, 0.0012, 0.547], ["Ga", 0.1673, 0.1682, 0.5483], ["Ga", 0.3324, 0.5003, 0.5478], ["Ga", 0.5003, 0.8338, 0.5473], ["Ga", 0.5011, 0.334, 0.5472], ["Ga", 0.6676, 0.6675, 0.5478], ["Ga", 0.8327, 0.9999, 0.5472], ["Ga", 0.6672, 0.1671, 0.5469], ["Ga", 0.8341, 0.5006, 0.5475], ["Ga", 0.9988, 0.8325, 0.5475], ["Ga", 0.0006, 0.3348, 0.5483], ["N", 0.0, 0.5, 0.5335], ["N", 0.1667, 0.8333, 0.5335], ["N", 0.0, 0.0, 0.5335], ["N", 0.1667, 0.3333, 0.5335], ["N", 0.3333, 0.6667, 0.5335], ["N", 0.3333, 0.1667, 0.5335], ["N", 0.5, 0.5, 0.5335], ["N", 0.6667, 0.8333, 0.5335], ["N", 0.5, 0.0, 0.5335], ["N", 0.6667, 0.3333, 0.5335], ["N", 0.8333, 0.6667, 0.5335], ["N", 0.8333, 0.1667, 0.5335], ["Ga", 0.0, 0.5, 0.4914], ["Ga", 0.1667, 0.8333, 0.4914], ["Ga", 0.0, 0.0, 0.4914], ["Ga", 0.1667, 0.3333, 0.4914], ["Ga", 0.3333, 0.6667, 0.4914], ["Ga", 0.3333, 0.1667, 0.4914], ["Ga", 0.5, 0.5, 0.4914], ["Ga", 0.6667, 0.8333, 0.4914], ["Ga", 0.5, 0.0, 0.4914], ["Ga", 0.6667, 0.3333, 0.4914], ["Ga", 0.8333, 0.6667, 0.4914], ["Ga", 0.8333, 0.1667, 0.4914], ["N", 0.1667, 0.6667, 0.4777], ["N", 0.3333, 1.0, 0.4777], ["N", 0.1667, 0.1667, 0.4777], ["N", 0.3333, 0.5, 0.4777], ["N", 0.5, 0.8333, 0.4777], ["N", 0.5, 0.3333, 0.4777], ["N", 0.6667, 0.6667, 0.4777], ["N", 0.8333, 1.0, 0.4777], ["N", 0.6667, 0.1667, 0.4777], ["N", 0.8333, 0.5, 0.4777], ["N", 0.0, 0.8333, 0.4777], ["N", 1.0, 0.3333, 0.4777], ["Ga", 0.1667, 0.6667, 0.4356], ["Ga", 0.3333, 1.0, 0.4356], ["Ga", 0.1667, 0.1667, 0.4356], ["Ga", 0.3333, 0.5, 0.4356], ["Ga", 0.5, 0.8333, 0.4356], ["Ga", 0.5, 0.3333, 0.4356], ["Ga", 0.6667, 0.6667, 0.4356], ["Ga", 0.8333, 1.0, 0.4356], ["Ga", 0.6667, 0.1667, 0.4356], ["Ga", 0.8333, 0.5, 0.4356], ["Ga", 0.0, 0.8333, 0.4356], ["Ga", 1.0, 0.3333, 0.4356], ["N", 0.0, 0.5, 0.4219], ["N", 0.1667, 0.8333, 0.4219], ["N", 0.0, 0.0, 0.4219], ["N", 0.1667, 0.3333, 0.4219], ["N", 0.3333, 0.6667, 0.4219], ["N", 0.3333, 0.1667, 0.4219], ["N", 0.5, 0.5, 0.4219], ["N", 0.6667, 0.8333, 0.4219], ["N", 0.5, 0.0, 0.4219], ["N", 0.6667, 0.3333, 0.4219], ["N", 0.8333, 0.6667, 0.4219], ["N", 0.8333, 0.1667, 0.4219], ["Ga", 0.0, 0.5, 0.3798], ["Ga", 0.1667, 0.8333, 0.3798], ["Ga", 0.0, 0.0, 0.3798], ["Ga", 0.1667, 0.3333, 0.3798], ["Ga", 0.3333, 0.6667, 0.3798], ["Ga", 0.3333, 0.1667, 0.3798], ["Ga", 0.5, 0.5, 0.3798], ["Ga", 0.6667, 0.8333, 0.3798], ["Ga", 0.5, 0.0, 0.3798], ["Ga", 0.6667, 0.3333, 0.3798], ["Ga", 0.8333, 0.6667, 0.3798], ["Ga", 0.8333, 0.1667, 0.3798], ["N", 0.1667, 0.6667, 0.366], ["N", 0.3333, 1.0, 0.366], ["N", 0.1667, 0.1667, 0.366], ["N", 0.3333, 0.5, 0.366], ["N", 0.5, 0.8333, 0.366], ["N", 0.5, 0.3333, 0.366], ["N", 0.6667, 0.6667, 0.366], ["N", 0.8333, 1.0, 0.366], ["N", 0.6667, 0.1667, 0.366], ["N", 0.8333, 0.5, 0.366], ["N", 0.0, 0.8333, 0.366], ["N", 1.0, 0.3333, 0.366], ["H", 0.3333, 1.0, 0.3441], ["H", 0.1667, 0.1667, 0.3441], ["H", 0.3333, 0.5, 0.3441], ["H", 0.5, 0.8333, 0.3441], ["H", 0.6667, 0.6667, 0.3441], ["H", 0.6667, 0.1667, 0.3441], ["H", 0.8333, 0.5, 0.3441], ["H", 0.0, 0.8333, 0.3441], ["H", 1.0, 0.3333, 0.3441], ["Ga", 0.0037, 0.4963, 0.9996], ["Ga", 0.1599, 0.8267, 0.0001], ["Ga", 0.9988, 0.999, 0.0011], ["Ga", 0.1682, 0.3319, 0.0014], ["Ga", 0.3328, 0.6649, 0.9986], ["Ga", 0.3325, 0.1653, 0.0006], ["Ga", 0.5017, 0.4925, 0.998], ["Ga", 0.6667, 0.8306, 0.9991], ["Ga", 0.4938, 0.9952, 0.9999], ["Ga", 0.6693, 0.3309, 0.0032], ["Ga", 0.8296, 0.6585, 0.999], ["Ga", 0.8296, 0.1639, 0.0011], ["N", 0.167, 0.6649, 0.0141], ["N", 0.328, 0.9956, 0.0134], ["N", 0.1652, 0.1642, 0.0146], ["N", 0.3384, 0.5003, 0.0131], ["N", 0.5007, 0.8318, 0.0126], ["N", 0.5003, 0.3293, 0.0145], ["N", 0.6642, 0.6623, 0.0123], ["N", 0.8316, 0.9978, 0.014], ["N", 0.6622, 0.1594, 0.0146], ["N", 0.8382, 0.4981, 0.0145], ["N", 0.9936, 0.8289, 0.0133], ["N", 0.9988, 0.3282, 0.0137], ["Ga", 0.1669, 0.6665, 0.0556], ["Ga", 0.3326, 0.9994, 0.0556], ["Ga", 0.1665, 0.1665, 0.0562], ["Ga", 0.3351, 0.501, 0.0553], ["Ga", 0.5001, 0.833, 0.0551], ["Ga", 0.4996, 0.3333, 0.0561], ["Ga", 0.6661, 0.6658, 0.055], ["Ga", 0.833, 0.9996, 0.0559], ["Ga", 0.6658, 0.1652, 0.0563], ["Ga", 0.835, 0.5007, 0.056], ["Ga", 0.9989, 0.8324, 0.0555], ["Ga", 0.9999, 0.3331, 0.0559], ["N", 0.0, 0.5, 0.0696], ["N", 0.1667, 0.8333, 0.0696], ["N", 0.0, 0.0, 0.0696], ["N", 0.1667, 0.3333, 0.0696], ["N", 0.3333, 0.6667, 0.0696], ["N", 0.3333, 0.1667, 0.0696], ["N", 0.5, 0.5, 0.0696], ["N", 0.6667, 0.8333, 0.0696], ["N", 0.5, 0.0, 0.0696], ["N", 0.6667, 0.3333, 0.0696], ["N", 0.8333, 0.6667, 0.0696], ["N", 0.8333, 0.1667, 0.0696], ["Ga", 0.0, 0.5, 0.1117], ["Ga", 0.1667, 0.8333, 0.1117], ["Ga", 0.0, 0.0, 0.1117], ["Ga", 0.1667, 0.3333, 0.1117], ["Ga", 0.3333, 0.6667, 0.1117], ["Ga", 0.3333, 0.1667, 0.1117], ["Ga", 0.5, 0.5, 0.1117], ["Ga", 0.6667, 0.8333, 0.1117], ["Ga", 0.5, 0.0, 0.1117], ["Ga", 0.6667, 0.3333, 0.1117], ["Ga", 0.8333, 0.6667, 0.1117], ["Ga", 0.8333, 0.1667, 0.1117], ["N", 0.1667, 0.6667, 0.1254], ["N", 0.3333, 1.0, 0.1254], ["N", 0.1667, 0.1667, 0.1254], ["N", 0.3333, 0.5, 0.1254], ["N", 0.5, 0.8333, 0.1254], ["N", 0.5, 0.3333, 0.1254], ["N", 0.6667, 0.6667, 0.1254], ["N", 0.8333, 1.0, 0.1254], ["N", 0.6667, 0.1667, 0.1254], ["N", 0.8333, 0.5, 0.1254], ["N", 0.0, 0.8333, 0.1254], ["N", 1.0, 0.3333, 0.1254], ["Ga", 0.1667, 0.6667, 0.1675], ["Ga", 0.3333, 1.0, 0.1675], ["Ga", 0.1667, 0.1667, 0.1675], ["Ga", 0.3333, 0.5, 0.1675], ["Ga", 0.5, 0.8333, 0.1675], ["Ga", 0.5, 0.3333, 0.1675], ["Ga", 0.6667, 0.6667, 0.1675], ["Ga", 0.8333, 1.0, 0.1675], ["Ga", 0.6667, 0.1667, 0.1675], ["Ga", 0.8333, 0.5, 0.1675], ["Ga", 0.0, 0.8333, 0.1675], ["Ga", 1.0, 0.3333, 0.1675], ["N", 0.0, 0.5, 0.1812], ["N", 0.1667, 0.8333, 0.1812], ["N", 0.0, 0.0, 0.1812], ["N", 0.1667, 0.3333, 0.1812], ["N", 0.3333, 0.6667, 0.1812], ["N", 0.3333, 0.1667, 0.1812], ["N", 0.5, 0.5, 0.1812], ["N", 0.6667, 0.8333, 0.1812], ["N", 0.5, 0.0, 0.1812], ["N", 0.6667, 0.3333, 0.1812], ["N", 0.8333, 0.6667, 0.1812], ["N", 0.8333, 0.1667, 0.1812], ["Ga", 0.0, 0.5, 0.2233], ["Ga", 0.1667, 0.8333, 0.2233], ["Ga", 0.0, 0.0, 0.2233], ["Ga", 0.1667, 0.3333, 0.2233], ["Ga", 0.3333, 0.6667, 0.2233], ["Ga", 0.3333, 0.1667, 0.2233], ["Ga", 0.5, 0.5, 0.2233], ["Ga", 0.6667, 0.8333, 0.2233], ["Ga", 0.5, 0.0, 0.2233], ["Ga", 0.6667, 0.3333, 0.2233], ["Ga", 0.8333, 0.6667, 0.2233], ["Ga", 0.8333, 0.1667, 0.2233], ["N", 0.1667, 0.6667, 0.2371], ["N", 0.3333, 1.0, 0.2371], ["N", 0.1667, 0.1667, 0.2371], ["N", 0.3333, 0.5, 0.2371], ["N", 0.5, 0.8333, 0.2371], ["N", 0.5, 0.3333, 0.2371], ["N", 0.6667, 0.6667, 0.2371], ["N", 0.8333, 1.0, 0.2371], ["N", 0.6667, 0.1667, 0.2371], ["N", 0.8333, 0.5, 0.2371], ["N", 0.0, 0.8333, 0.2371], ["N", 1.0, 0.3333, 0.2371], ["H", 0.3333, 1.0, 0.259], ["H", 0.1667, 0.1667, 0.259], ["H", 0.3333, 0.5, 0.259], ["H", 0.5, 0.8333, 0.259], ["H", 0.6667, 0.6667, 0.259], ["H", 0.6667, 0.1667, 0.259], ["H", 0.8333, 0.5, 0.259], ["H", 0.0, 0.8333, 0.259], ["H", 1.0, 0.3333, 0.259], ["O", 0.0726, 0.3765, 0.7822], ["O", 0.198, 0.3552, 0.9622], ["O", 0.0853, 0.7752, 0.6895], ["Ti", 0.3738, 0.0386, 0.668], ["Ti", 0.2004, 0.4219, 0.6817], ["Ti", 0.1856, 0.5257, 0.9351], ["O", 0.7985, 0.6214, 0.7973], ["O", 0.5293, 0.7792, 0.8286], ["Ti", 0.9528, 0.4388, 0.7176], ["O", 0.9357, 0.0776, 0.692], ["O", 0.0329, 0.6086, 0.8028], ["O", 0.9657, 0.5974, 0.853], ["Ti", 0.4924, 0.824, 0.6683], ["Ti", 0.3932, 0.601, 0.8335], ["O", 0.3173, 0.5315, 0.7488], ["O", 0.8925, 0.1288, 0.7519], ["O", 0.4758, 0.487, 0.6407], ["Ti", 0.847, 0.7805, 0.7774], ["O", 0.8474, 0.3443, 0.7477], ["O", 0.3225, 0.6773, 0.9597], ["O", 0.4421, 0.5272, 0.8634], ["O", 0.2436, 0.9591, 0.9114], ["O", 0.8192, 0.1408, 0.6421], ["O", 0.8229, 0.3355, 0.8109], ["Ti", 0.8202, 0.5655, 0.8782], ["O", 0.8253, 0.3291, 0.6862], ["O", 0.2325, 0.2187, 0.9095], ["Ti", 0.8366, 0.0065, 0.944], ["Ti", 0.6825, 0.1745, 0.6679], ["Ti", 0.9348, 0.7556, 0.7189], ["O", 0.1558, 0.3625, 0.6456], ["O", 0.1797, 0.8728, 0.6407], ["O", 0.8945, 0.8322, 0.6895], ["Zn", 0.1607, 0.0055, 0.9427], ["O", 0.1754, 0.6553, 0.9152], ["O", 0.8017, 0.1407, 0.9605], ["Ti", 0.6152, 0.1583, 0.8805], ["Ti", 0.451, 0.3628, 0.6666], ["Ti", 0.0227, 0.0838, 0.8266], ["O", 0.2718, 0.8097, 0.8028], ["O", 0.3082, 0.1745, 0.9616], ["O", 0.0787, 0.3458, 0.9102], ["Ti", 0.0722, 0.2074, 0.8913], ["O", 0.0653, 0.3311, 0.7102], ["Ti", 0.7891, 0.4892, 0.6685], ["O", 0.5752, 0.9971, 0.7899], ["O", 0.864, 0.1225, 0.809], ["O", 0.786, 0.7156, 0.7418], ["O", 0.8104, 0.6118, 0.9604], ["O", 0.6349, 0.7786, 0.8937], ["O", 0.5129, 0.0299, 0.6413], ["O", 0.9073, 0.0316, 0.9054], ["O", 0.0288, 0.567, 0.6429], ["Ti", 0.8412, 0.5142, 0.8194], ["Zn", 0.322, 0.673, 0.7243], ["O", 0.1634, 0.1916, 0.8038], ["O", 0.3247, 0.8202, 0.7496], ["Ti", 0.6332, 0.1485, 0.9415], ["O", 0.0331, 0.9832, 0.7389], ["O", 0.7096, 0.4882, 0.8475], ["O", 0.0301, 0.7753, 0.7585], ["O", 0.7015, 0.8531, 0.9594], ["Zn", 0.3018, 0.8368, 0.9378], ["Ti", 0.8373, 0.2272, 0.8418], ["O", 0.8826, 0.5614, 0.7068], ["Ti", 0.0632, 0.9101, 0.6675], ["Zn", 0.0018, 0.6393, 0.9406], ["Ti", 0.6876, 0.4561, 0.9377], ["Ti", 0.0185, 0.144, 0.7267], ["O", 0.7838, 0.3109, 0.8702], ["O", 0.6879, 0.3205, 0.9642], ["O", 0.2376, 0.6091, 0.8453], ["O", 0.3322, 0.7123, 0.6415], ["O", 0.9638, 0.9737, 0.6413], ["O", 0.4462, 0.6904, 0.6927], ["Ti", 0.6752, 0.9322, 0.8118], ["Ti", 0.2523, 0.0193, 0.8749], ["O", 0.3596, 0.486, 0.8044], ["O", 0.4791, 0.0039, 0.9594], ["O", 0.3535, 0.8709, 0.6824], ["O", 0.1954, 0.2319, 0.7504], ["O", 0.8201, 0.6266, 0.6434], ["O", 0.0032, 0.9431, 0.7983], ["Ti", 0.3972, 0.9446, 0.7787], ["O", 0.8206, 0.9251, 0.8429], ["O", 0.651, 0.8385, 0.6434], ["O", 0.2156, 0.0479, 0.6831], ["O", 0.7265, 0.8433, 0.787], ["O", 0.0006, 0.2231, 0.8552], ["O", 0.6726, 0.0725, 0.8494], ["O", 0.3263, 0.37, 0.6911], ["O", 0.9934, 0.0147, 0.9605], ["Ti", 0.8942, 0.2609, 0.7768], ["O", 0.3105, 0.0515, 0.7748], ["O", 0.6612, 0.0001, 0.6833], ["O", 0.5106, 0.447, 0.9587], ["O", 0.6233, 0.4444, 0.6831], ["O", 0.0349, 0.4964, 0.9607], ["Ti", 0.3227, 0.3333, 0.9412], ["O", 0.6259, 0.5137, 0.9046], ["Ti", 0.8159, 0.9956, 0.6631], ["Ti", 0.2463, 0.3981, 0.7728], ["Ti", 0.1709, 0.703, 0.6646], ["O", 0.8501, 0.5113, 0.9149], ["O", 0.1363, 0.8225, 0.9605], ["Ti", 0.1525, 0.0638, 0.7714], ["O", 0.3835, 0.1976, 0.6425], ["O", 0.8715, 0.7508, 0.883], ["O", 0.5257, 0.1603, 0.6873], ["O", 0.1682, 0.5756, 0.6912], ["O", 0.1151, 0.071, 0.8611], ["O", 0.1986, 0.863, 0.855], ["O", 0.36, 0.511, 0.921], ["Ti", 0.8097, 0.8725, 0.879], ["Ti", 0.1335, 0.7019, 0.7688], ["O", 0.091, 0.5722, 0.7427], ["Ti", 0.1527, 0.7028, 0.835], ["Ti", 0.5147, 0.5891, 0.8976], ["O", 0.7054, 0.3286, 0.6412], ["O", 0.4409, 0.1179, 0.8678], ["O", 0.6496, 0.0612, 0.9099], ["O", 0.5996, 0.2566, 0.9158]]}, "definitions": "The barrier for holes is the channel's valence edge less the insulator's, and that for electrons is the insulator's conduction edge less the channel's. By our own rule, the glass's valence edge passes over one filled level for every 20 anions, which in oxides usually puts it 0.2 to 0.7 eV under the highest, and with nitrogen can put it further. Its conduction edge passes over up to as many empty levels that are spread over fewer than ten atoms.", "run_times": ["r²SCAN and HSE06 on the channel's crystal (4 atoms): 11 s on 16 vCPUs (Intel Xeon).", "melt, quench and vibrations of the glass with PET-MAD, 6 runs (107 atoms): 1,972 to 2,102 s each on 4 vCPUs (AMD EPYC).", "r²SCAN relaxation of the glass in the DFT code, 6 runs (107 atoms): 187 to 1,146 s each on 16 vCPUs (AMD EPYC, Intel Xeon).", "levels of the glass in the DFT code, once with HSE06 and twice with dielectric-dependent PBE0, 6 runs (107 atoms): 438 to 674 s each on 16 vCPUs (AMD EPYC, Intel Xeon).", "melt and quench of the insulator on the channel with PET-MAD, 10 runs (290 atoms): 665 to 1,755 s each on 16 vCPUs (AMD EPYC, Intel Xeon).", "r²SCAN relaxation of the stack in the DFT code, 10 runs (380 atoms): 448 to 1,219 s each on 16 vCPUs (AMD EPYC, Intel Xeon)."]}